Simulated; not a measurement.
{"formula": "Ag12In3Sn", "space_group": "P4/mmm", "property": "Bader charges", "method": {"name": "r²SCAN, with Bader's analysis of the density", "program": "our DFT code", "known_error": "In our tests on over 100 crystals, our DFT code's and VASP's mean charges of an element differed by 0.01 e in the median, and by about 0.3 e at most, in perchlorates, where our DFT code's match a calculation with all the electrons."}, "notes": ["A Bader charge is not an oxidation state: in a salt it's usually smaller, and in an alloy it also counts how the atoms share the space.", "Our own script averages the atoms' charges, and gives any maximum of the density on a bond between two like atoms of a non-metal or metalloid to those atoms.", "Electrons between the atoms, as in an electride, count as an atom's unless the density has a maximum there.", "The values leave out spin–orbit coupling.", "The remaining notes are on the crystal's structure and ground state.", "r²SCAN puts grey tin, the reference for Sn, about 0.1 eV per atom too far below white tin, the metal (against the real difference in Mehl et al., arXiv:2010.07168). So a metal's formation energy can be about 0.1 eV too high for each Sn atom, as our fit to measured intermetallics also finds, with a wide scatter. That changes its energy above the hull only where elemental Sn is a competing phase."], "values": {"mean_charges_e": {"Ag": -0.13, "In": 0.44, "Sn": 0.25}, "mean_basin_volumes_Å3": {"Ag": 18.3, "In": 18.4, "Sn": 20.6}}, "structure": {"cell": {"a": 4.182, "c": 16.893}, "sites": [["Ag", "1a", 0, 0, 0], ["Ag", "1b", 0, 0, 0.5], ["Ag", "2g", 0, 0, 0.2491], ["Ag", "4i", 0, 0.5, 0.1244], ["Ag", "4i", 0, 0.5, 0.3733], ["In", "1c", 0.5, 0.5, 0], ["In", "2h", 0.5, 0.5, 0.249], ["Sn", "1d", 0.5, 0.5, 0.5]], "relaxed_in": "r²SCAN", "starting_structure": "a calculated one from the Alexandria database"}, "ground_state": {"method": "r²SCAN", "program": "our DFT code", "energy_above_hull_meV_per_atom": 23, "magnetic_order": "none"}, "run_times": {"this_property": ["Our DFT code, r²SCAN single point with Bader charges (16 atoms, 726 k-points): 50 s on 16 vCPUs (Intel Xeon)."]}}